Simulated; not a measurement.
{"material": "amorphous Hf₈₈Zr₁₂ oxide", "family": "amorphous high-κ oxides", "design": {"base": "Hf", "second": "Zr", "second_percent": 12, "third": null, "third_percent": 0, "fourth": null, "fourth_percent": 0, "nitrogen": 0}, "nominal_atomic_percent": {"Hf": 29.33, "O": 66.67, "Zr": 4.0}, "method": "One cell of this glass, which learned potentials quenched from the melt and DFT then relaxed. One cell's values scatter about the glass's. Springs kept the hot anions from pairing. So fast a quench leaves more disorder than a real glass has, and the composition may really crystallise or unmix. VASP then calculated the cells in r²SCAN+rVV10 at one k-point, without spin. A cell counts as relaxed if no force is over 0.15 eV/Å. A learned potential proposes how the ions follow a strain or a field, and directions in which it slides are pinned. That can leave one cell's modulus a fifth too high. The moduli are Voigt's averages, an upper bound. Neighbours are counted within 1.32 times the cation's usual distance to its three nearest anions, and their means are over the cations. The mean bond length averages each kind of bond's median. The formation energy is from the elements' crystals and molecules, whose runs had their own cutoff and k-meshes, with no correction. The electrons' responses are plain r²SCAN's. The spectrum is of independent electrons on a finer mesh, with the empty bands raised by HSE06's shift. Tauc's line is fitted where α is 30,000 to 200,000 per cm, and no gap is given where it ends well below the cells' lowest transitions. The index is at 633 nm, from ε∞ in a finite field, with that spectrum's dispersion.", "check_against_measurements": {"summary": "Against measurements on dense films and bulk glasses of oxides and oxynitrides, this method's mean error, and its root-mean-square error in a change, were: density 1% low and 5% (45 cases); Young's modulus 18% low and 21% (29 cases); index 1% high and 3% (34 cases); dielectric constant κ 3% low and 37% (76 cases); Tauc gap 13% low and 23% (31 cases, and 1 with no value). Over amorphous materials of all sorts, they were 1% high and 2% for 50 bond lengths, and 1% high and 13% for 53 coordination numbers. No formation energy or thermal conductivity was compared.", "properties": {"density": {"bar": "met", "least_change_taken_as_resolved": "12%"}, "Young's modulus": {"bar": "missed, with an error in a change of 21% (23% among films), against a bar of 11% and 64% for predicting no change", "least_change_taken_as_resolved": "26%"}, "refractive index": {"bar": "missed, with an error in a change of 4.1% among films, against a bar of 3.5% and 19% for predicting no change", "least_change_taken_as_resolved": "7%"}, "dielectric constant κ": {"bar": "missed, with an error in a change of 37% (45% among films), against a bar of 15% and 90% for predicting no change", "least_change_taken_as_resolved": "57%"}, "Tauc gap": {"bar": "missed, with an error in a change of 23%, against a bar of 9% and 39% for predicting no change", "least_change_taken_as_resolved": "26%"}, "mean bond length": {"bar": "missed, with an error in a change of 2.7% among films, against a bar of 2% and 22% for predicting no change", "least_change_taken_as_resolved": "4%"}, "mean coordination number": {"bar": "missed, with an error in a change of 13% (15% among films), against a bar of 10% and 69% for predicting no change", "least_change_taken_as_resolved": "17%"}}}, "atoms_in_the_cell": {"Hf": 29, "O": 66, "Zr": 4}, "density_g_per_cm3": 9.198, "youngs_modulus_gpa": 168.816, "mean_coordination": 6.636, "mean_bond_length_angstrom": 2.124, "formation_energy_ev_per_atom": -3.724, "static_dielectric_constant": 20.764, "refractive_index": 2.131, "tauc_gap_ev": 5.06, "bulk_modulus_gpa": 140.263, "shear_modulus_gpa": 64.959, "electronic_dielectric_constant": 4.405, "hse06_gap_between_levels_at_gamma_ev": 5.144, "failures": [], "structure_from_the_learned_potential": {"cubic_cell_side_angstrom": 10.616, "positions_angstrom": {"Hf": [[6.095, 10.18, 0.774], [10.5, 1.072, 7.391], [1.227, 9.071, 4.993], [7.888, 2.803, 2.198], [5.212, 7.075, 9.58], [4.026, 6.289, 1.944], [5.574, 9.285, 6.86], [0.479, 6.772, 7.939], [5.112, 2.626, 0.258], [9.743, 3.509, 9.893], [1.065, 8.22, 1.774], [3.673, 6.539, 6.64], [8.023, 3.513, 5.239], [10.572, 1.311, 4.18], [7.67, 5.702, 0.749], [8.603, 8.892, 2.841], [4.181, 8.661, 4.065], [3.351, 1.043, 6.564], [9.727, 0.202, 10.596], [3.326, 3.627, 3.651], [2.173, 2.212, 9.56], [5.079, 3.68, 7.081], [2.926, 9.491, 9.302], [2.468, 0.673, 1.787], [8.167, 8.774, 8.716], [6.966, 1.688, 8.266], [9.751, 6.625, 4.998], [5.414, 1.013, 3.63], [1.591, 3.918, 6.494]], "O": [[2.848, 7.768, 2.73], [10.359, 5.613, 3.509], [5.352, 5.629, 7.961], [6.839, 9.723, 2.541], [3.511, 4.614, 5.896], [8.041, 7.659, 4.405], [1.89, 0.478, 8.217], [0.871, 6.437, 1.017], [10.577, 8.162, 3.615], [9.098, 7.105, 8.002], [1.427, 10.241, 3.239], [4.739, 5.014, 3.344], [5.668, 3.172, 8.993], [8.287, 7.228, 1.745], [6.03, 4.462, 5.459], [2.664, 7.512, 5.26], [4.904, 8.958, 10.29], [7.59, 4.711, 3.329], [0.955, 0.984, 0.122], [6.613, 3.801, 0.998], [1.31, 2.146, 2.745], [4.01, 7.984, 8.047], [7.843, 9.709, 10.482], [8.172, 4.711, 9.491], [7.425, 3.545, 7.257], [8.993, 1.791, 8.811], [1.484, 8.204, 8.871], [5.646, 6.099, 0.736], [9.241, 0.222, 3.32], [9.376, 2.092, 5.963], [3.188, 2.819, 7.683], [9.536, 3.011, 3.557], [8.17, 5.584, 5.839], [9.836, 10.021, 8.67], [2.288, 5.629, 7.966], [2.529, 4.791, 2.043], [6.259, 1.427, 1.756], [3.985, 1.991, 4.76], [0.592, 2.902, 8.301], [3.568, 1.008, 10.521], [1.53, 4.008, 4.45], [1.422, 1.882, 5.99], [8.986, 1.904, 0.728], [5.555, 10.068, 4.973], [0.207, 7.844, 6.213], [7.285, 7.033, 9.783], [6.188, 1.039, 9.98], [0.027, 10.444, 5.763], [10.048, 9.298, 1.217], [9.258, 4.34, 1.21], [3.953, 2.261, 2.211], [0.107, 5.271, 6.424], [5.198, 7.516, 5.593], [0.098, 5.342, 9.341], [0.948, 3.515, 0.274], [3.014, 9.977, 5.448], [5.522, 1.725, 6.766], [5.391, 7.43, 3.036], [7.01, 2.202, 4.071], [3.404, 3.707, 10.243], [6.665, 7.819, 7.672], [4.206, 10.256, 2.589], [4.286, 10.412, 7.901], [7.206, 10.282, 7.643], [2.247, 9.444, 0.653], [3.424, 6.643, 10.546]], "Zr": [[1.925, 5.297, 10.311], [6.486, 6.081, 4.247], [7.544, 5.706, 7.859], [0.435, 4.179, 2.441]]}}, "structure_relaxed_by_dft": {"cubic_cell_side_angstrom": 10.6, "positions_angstrom": {"Hf": [[6.079, 10.168, 0.783], [10.485, 1.051, 7.38], [1.219, 9.059, 4.983], [7.886, 2.789, 2.195], [5.201, 7.053, 9.568], [4.015, 6.276, 1.942], [5.562, 9.259, 6.85], [0.475, 6.766, 7.928], [5.114, 2.63, 0.255], [9.726, 3.505, 9.875], [1.062, 8.211, 1.774], [3.671, 6.523, 6.626], [8.028, 3.513, 5.225], [10.572, 1.329, 4.175], [7.659, 5.684, 0.749], [8.582, 8.887, 2.84], [4.175, 8.652, 4.045], [3.345, 1.032, 6.548], [9.708, 0.201, 10.577], [3.315, 3.618, 3.648], [2.169, 2.211, 9.541], [5.064, 3.666, 7.058], [2.936, 9.481, 9.298], [2.473, 0.676, 1.785], [8.14, 8.752, 8.718], [6.954, 1.676, 8.25], [9.737, 6.634, 4.998], [5.426, 1.01, 3.626], [1.582, 3.908, 6.488]], "O": [[2.834, 7.751, 2.735], [10.321, 5.611, 3.506], [5.332, 5.613, 7.952], [6.817, 9.739, 2.572], [3.502, 4.602, 5.872], [8.025, 7.665, 4.412], [1.887, 0.474, 8.206], [0.865, 6.409, 1.041], [10.557, 8.149, 3.607], [9.077, 7.086, 8.003], [1.438, 10.217, 3.227], [4.727, 5.014, 3.35], [5.655, 3.153, 8.964], [8.251, 7.228, 1.751], [6.031, 4.465, 5.451], [2.645, 7.495, 5.264], [4.906, 8.942, 10.266], [7.566, 4.709, 3.289], [0.953, 0.973, 0.117], [6.62, 3.784, 0.978], [1.332, 2.154, 2.74], [4.011, 7.975, 8.027], [7.829, 9.688, 10.49], [8.15, 4.698, 9.468], [7.413, 3.523, 7.235], [8.982, 1.773, 8.806], [1.489, 8.184, 8.876], [5.635, 6.065, 0.735], [9.241, 0.242, 3.296], [9.384, 2.098, 5.951], [3.177, 2.816, 7.664], [9.524, 3.019, 3.552], [8.168, 5.57, 5.821], [9.813, 9.991, 8.658], [2.279, 5.621, 7.942], [2.532, 4.776, 2.037], [6.256, 1.428, 1.751], [3.975, 1.986, 4.752], [0.589, 2.891, 8.278], [3.568, 1.008, 10.502], [1.512, 3.996, 4.447], [1.427, 1.866, 5.979], [8.976, 1.907, 0.72], [5.54, 10.06, 4.977], [0.192, 7.857, 6.22], [7.268, 7.027, 9.779], [6.19, 1.039, 9.973], [0.023, 10.434, 5.747], [10.03, 9.279, 1.217], [9.247, 4.335, 1.201], [3.963, 2.262, 2.208], [0.106, 5.276, 6.415], [5.184, 7.504, 5.574], [0.092, 5.335, 9.334], [0.953, 3.5, 0.26], [3.009, 9.956, 5.435], [5.505, 1.714, 6.75], [5.38, 7.427, 3.012], [7.002, 2.207, 4.071], [3.402, 3.707, 10.229], [6.652, 7.786, 7.661], [4.205, 10.244, 2.579], [4.285, 10.4, 7.896], [7.181, 10.257, 7.643], [2.253, 9.431, 0.66], [3.415, 6.65, 10.532]], "Zr": [[1.926, 5.293, 10.297], [6.476, 6.078, 4.225], [7.526, 5.694, 7.832], [0.439, 4.199, 2.435]]}}, "run_times": ["melt and quench on the learned potential PET-MAD-S 1.6 (with VASP's single points, to correct its pressure), 6 runs (99 atoms): 6,258 to 8,771 s each on 4 vCPUs (AMD EPYC, Intel Xeon).", "r²SCAN+rVV10 relaxation in VASP, 6 runs (99 atoms): 244 to 940 s each on 16 vCPUs (AMD EPYC, Intel Xeon).", "r²SCAN response to a field in VASP, 4 runs (99 atoms): 921 to 1,448 s each on 16 vCPUs (AMD EPYC, Intel Xeon).", "r²SCAN+rVV10 force constants in VASP, 4 runs (99 atoms): 488 to 1,059 s each on 16 vCPUs (AMD EPYC, Intel Xeon).", "r²SCAN+rVV10 elastic constants in VASP, 6 runs (99 atoms): 824 to 1,173 s each on 16 vCPUs (AMD EPYC, Intel Xeon).", "HSE06 levels in VASP, 4 runs (99 atoms): 226 to 416 s each on 16 vCPUs (AMD EPYC, Intel Xeon).", "r²SCAN optical spectrum in VASP, 4 runs (99 atoms): 561 to 860 s each on 16 vCPUs (AMD EPYC, Intel Xeon)."]}